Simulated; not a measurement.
{"property": "hyperfine couplings of a paramagnetic defect, as ESR and ENDOR would see them", "host": "wurtzite GaN", "formula": "GaN", "defect": "As on a site of N next to Fe on a site of Ga", "symbol": "As_N–Fe_Ga", "charge": 2, "spin_S": "5/2", "method": "Every coupling is calculated by DFT, and not measured, in the plane-wave PAW program VASP 6.6.1 (a patched build), with the tensors as in Szász, Hornos, Marsman and Gali (Phys. Rev. B 88, 075202). Each is under its method's name: the screened hybrid HSE06; DD-PBE0, an unscreened hybrid with a share of 1/ε∞ = 0.184 of exact exchange (with ε∞ from r²SCAN in our DFT code); the meta-GGA r²SCAN; or the GGA PBEsol. With less exact exchange a trapped carrier tends to spread further. The cell has 156 sites, on r²SCAN's lattice from our DFT code, with the Γ point alone, a cutoff of 405 eV and the PAW files As_GW, Fe_pv, Ga_d_GW and N. The starting structure and the spin came from an earlier search over sites, shapes and spins, in r²SCAN and HSE06 in our DFT code. HSE06 relaxed it at that spin, aiming at forces under 0.05 eV/Å. Each method was then made self-consistent at that one structure and spin, from HSE06's orbitals. To show the one k-point's error, which is probably smaller in the hybrids, PBEsol was also run on a 2×2×2 Monkhorst–Pack mesh. The contact term includes VASP's perturbative term for the core's polarisation at Fe and N, which VASP finds with a GGA's potential in every method. It leaves out the frozen core's polarisation at As and Ga. No zero-field splitting is given, since this method can't give one for spins on heavier atoms or on separate anions. The calculation is scalar-relativistic, with no spin–orbit coupling, and so has no g shift and no orbital term. It has no vibrations either. Nuclear spins, moments and abundances are from EasySpin's table, after Stone (IAEA INDC(NDS)-0658 and 0650).", "lab_check": "For transition-metal guests' own nuclei, the method missed its check against 28 measured couplings: HSE06's median error in a coupling's size was 39%, with 8 within 30%. DD-PBE0's was 39%, r²SCAN's 51% and PBEsol's 48%. Even the 16 d³ and d⁵ ions of V to Fe, which have little orbital moment, were all too small in size in HSE06, by 30 to 57%. The 5 d⁷ and d⁸ ions of Co, Ni and Cu, whose orbital term is left out, were all too large, by 15 to 216%. For nuclei other than transition-metal guests' own, the method passed its check against 73 measured couplings of 45 centres: HSE06's median error in a coupling's size was 7%, with 65 within 30%. DD-PBE0's was 7%, r²SCAN's 10% and PBEsol's 19%. HSE06's median error in 16 measured quadrupole couplings' sizes was 8%, and 58 of 71 centres had the point group of their source's model. Signs weren't checked, and many of the measured values were read from abstracts or from others' tables. Another 8 measured centres have no finished calculation.", "known_error": "In tests in HSE06 on a few centres, the largest coupling of the atom with the most spin changed by up to 7% in a cell twice as large (5 centres, in SiC, AlN, Si₃N₄ and HfO₂), by up to 3% with a higher cutoff and finer grids (9 centres), and by under 1% when relaxed further (10). In the first two of those tests, weaker couplings changed by up to 11% and 6%. All of those were at the Γ point. For five more centres in smaller cells of InGaZnO₄, In₂O₃ and ZnO, three of them at a mean-value point, the higher cutoff and finer grids changed none by over 4%. In narrower gaps the spin reaches further, and the errors are larger: for Se⁺ in Si, in PBEsol, 512 sites on a mesh changed the nearest Si's coupling by about 20%, and a weaker one by over a factor of two. Each PAW file was tested on a few small radicals or free ions, against all-electron X2C in PySCF in the same functional, with the coupling's operator by our own code. Each isotope below has VASP's error in a for the worst test with s-like spin, and for the worst with pure p or d spin, whose a comes from polarisation alone, where there was such a test. Those errors are percentages of the all-electron HSE06 value, and a positive one lies on the side away from zero. With p or d spin, much of r²SCAN's and PBEsol's difference from HSE06 in a is this error in the core's treatment, so b and the atoms' spins compare the functionals more fairly. The field gradients weren't tested in that way. Quadrupole couplings of B, Zn, Ga, Ge and In may be somewhat off. Searching 61 defects again, with three times the random moves, found a lower state at 7 of their 183 stable charges (4%).", "definitions": "Couplings are for H = S·A·I, with the state's whole spin S, and include the sign of the isotope's magnetic moment. The isotropic part a is the contact term. The axial part b is half of the dipolar principal value of largest size, so an axial tensor has a + 2b along its axis and a − b across it. At g = 2, 28.0 MHz splits a line by 1 mT. Vzz is the electric field gradient's principal value of largest size, and η is |Vxx − Vyy|/|Vzz|. In the methods other than HSE06, b and Vzz are from the principal values whose axes lie nearest to HSE06's. An atom's spin is the net spin, in electrons, of all the space that is nearer to it than to any other atom, so a vacancy's is shared among its neighbours. The parts by angular momentum are those within its PAW sphere, which misses much of a diffuse orbital and can take in some of a neighbour's. Places are in Å from the defect's middle. They and the axes are in the Cartesian frame of the primitive cell below. A small v is a vacancy.", "notes": ["The search's lowest state has opposed spins, whose couplings one determinant can't give, so the state with those spins parallel is given by our choice.", "Another state, with Sz = 3/2, was relaxed too, and in HSE06 lies 0.22 eV below this one, so this isn't HSE06's ground state. That one has opposed spins, and so is a mixture of spin states, whose own energies usually lie further apart.", "In r²SCAN, PBEsol and PBEsol on the mesh a level is partly filled, or a filled one lies above an empty one, so there the state isn't a gapped ground state at this spin.", "Spin lies in the d shell of Fe. Except in high-spin d⁵ and octahedral d³, the missing orbital term can change its couplings by up to a factor of three, or even their sign."], "structure_in_HSE06": {"in_words": "One As lies on a 4-fold site of N, with 1 Fe at 2.32 Å, 3 Ga at 2.35 to 2.42 Å and 3 N at 3.01 to 3.03 Å. One Fe lies 0.65 Å from a 4-fold site of Ga, with 3 N at 1.91 Å and 1 As at 2.32 Å. Those two atoms are 2.32 Å apart.", "atoms_as_element_x_y_z_spin": ["As 0.00 0.00 1.16 0.17", "Fe 0.00 0.00 -1.16 3.67", "N 0.00 -1.91 -1.20 0.14", "N -1.65 0.96 -1.19 0.16", "N 1.65 0.96 -1.17 0.16", "Ga 0.02 -2.14 2.14 0.00", "Ga -1.84 1.13 2.16 0.04", "Ga 1.88 1.12 2.18 0.04", "N 0.00 0.01 -3.66 0.03"]}, "spin_on_all_atoms_by_element": {"HSE06": {"As": 0.17, "Fe": 3.67, "Ga": 0.16, "N": 1.0}, "DD-PBE0": {"As": 0.18, "Fe": 3.55, "Ga": 0.17, "N": 1.1}, "r²SCAN": {"As": 0.14, "Fe": 3.43, "Ga": 0.16, "N": 1.27}, "PBEsol": {"As": 0.17, "Fe": 3.15, "Ga": 0.23, "N": 1.45}, "PBEsol on the mesh": {"As": 0.2, "Fe": 3.14, "Ga": 0.25, "N": 1.41}}, "isotopes": {"⁷⁵As": {"I": "3/2", "γ/2π_MHz/T": 7.315, "Q_barn": 0.314, "natural_abundance_percent": 100.0, "tests_on_radicals": {"with s-like spin": {"all_electron_a_in_HSE06_MHz": 1127, "VASP's_error_percent": {"HSE06": 2, "r²SCAN": -3, "PBEsol": 3}}, "with pure p spin": {"all_electron_a_in_HSE06_MHz": -25.0, "VASP's_error_percent": {"HSE06": 43, "r²SCAN": 218, "PBEsol": -30}}, "VASP's_error_in_b_in_HSE06_percent": 1}}, "⁵⁷Fe": {"I": "1/2", "γ/2π_MHz/T": 1.379, "natural_abundance_percent": 2.119, "tests_on_radicals": {"with pure d spin": {"all_electron_a_in_HSE06_MHz": -40.0, "VASP's_error_percent": {"HSE06": -3, "r²SCAN": 23, "PBEsol": 2}}}}, "⁶⁹Ga": {"I": "3/2", "γ/2π_MHz/T": 10.248, "Q_barn": 0.171, "natural_abundance_percent": 60.108, "tests_on_radicals": {"with s-like spin": {"all_electron_a_in_HSE06_MHz": 1783, "VASP's_error_percent": {"HSE06": -1, "r²SCAN": -3, "PBEsol": 0}}, "with pure p spin": {"all_electron_a_in_HSE06_MHz": -310, "VASP's_error_percent": {"HSE06": 22, "r²SCAN": 31, "PBEsol": 5}}, "VASP's_error_in_b_in_HSE06_percent": -2}}, "¹⁴N": {"I": "1", "γ/2π_MHz/T": 3.078, "Q_barn": 0.02044, "natural_abundance_percent": 99.632, "tests_on_radicals": {"with s-like spin": {"all_electron_a_in_HSE06_MHz": 127, "VASP's_error_percent": {"HSE06": 2, "r²SCAN": 13, "PBEsol": 5}}, "with pure p spin": {"all_electron_a_in_HSE06_MHz": 26.2, "VASP's_error_percent": {"HSE06": 6, "r²SCAN": 67, "PBEsol": 22}}, "VASP's_error_in_b_in_HSE06_percent": 3}}}, "about_the_shells": "No symmetry was imposed on the runs. The approximate point group has those of the crystal's operations that keep the nearby atoms within 0.07 Å (0.2 Å in a flexible network, if its bonds match), and the main spins and their couplings within 15%, in HSE06 or on a mesh if one was run. Spins and tensors are averaged over it, since the supercell and its k-point often have less symmetry than the defect. Where they split like nuclei by more than that, the group found is too low. A shell is the nuclei of one element that lie about as far from the defect's middle and whose principal values match within about 5% of the largest, by symmetry or by chance. Its values are their mean, and its place, neighbours and axis are those of one of them. Only the defect's own atoms, those with the most spin and the most strongly coupled are given, and none that lies nearly as close to the defect's image in the next cell. The values are for one frozen structure, whose spin can be gathered on fewer atoms than ESR finds. A real centre that hops or tunnels between like distortions shows their average, and one on another of the host's sites may differ.", "approximate_point_group": "Cs", "shells": [{"nucleus": "⁷⁵As", "count": 1, "role": "the defect's own", "place_Å": "0.00 0.00 1.16", "from_the_nearest_atom_with_the_most_spin_Å": 2.32, "neighbours": "1 Fe at 2.32 Å and 3 Ga at 2.35 to 2.42 Å", "spin_on_each_atom": {"HSE06": 0.174, "DD-PBE0": 0.183, "r²SCAN": 0.144, "PBEsol": 0.165, "PBEsol on the mesh": 0.196}, "spin_in_its_sphere_in_HSE06": {"s": 0.003, "p": 0.098, "d": 0.004}, "isotropic_a_MHz": {"HSE06": 7.11, "DD-PBE0": 3.18, "r²SCAN": 9.32, "PBEsol": -1.86, "PBEsol on the mesh": -1.98}, "axial_b_MHz": {"HSE06": 41.1, "DD-PBE0": 37.6, "r²SCAN": 31.2, "PBEsol": 24.0, "PBEsol on the mesh": 25.8}, "principal_values_in_HSE06_MHz": [89.4, -67.1, -0.95], "quadrupole_coupling_eQVzz/h_MHz": {"HSE06": -229, "DD-PBE0": -215, "r²SCAN": -180, "PBEsol": -146, "PBEsol on the mesh": -149}, "η_in_HSE06": 0.28}, {"nucleus": "⁵⁷Fe", "count": 1, "role": "the defect's own and the one with the most spin in HSE06", "place_Å": "0.00 0.00 -1.16", "neighbours": "3 N at 1.91 Å and 1 As at 2.32 Å", "spin_on_each_atom": {"HSE06": 3.671, "DD-PBE0": 3.549, "r²SCAN": 3.429, "PBEsol": 3.147, "PBEsol on the mesh": 3.139}, "spin_in_its_sphere_in_HSE06": {"s": 0.023, "p": 0.065, "d": 3.519}, "isotropic_a_MHz": {"HSE06": -9.02, "DD-PBE0": -8.83, "r²SCAN": -5.82, "PBEsol": -7.65, "PBEsol on the mesh": -7.73}, "core's_part_of_a_in_HSE06_MHz": -24.1, "axial_b_MHz": {"HSE06": -2.3, "DD-PBE0": -2.43, "r²SCAN": -2.44, "PBEsol": -2.74, "PBEsol on the mesh": -2.74}, "principal_values_in_HSE06_MHz": [-13.6, -6.75, -6.7], "axis_of_b_in_HSE06": "0.00 0.02 1.00"}, {"nucleus": "⁶⁹Ga", "count": 2, "place_Å": "1.88 1.12 2.18", "from_the_nearest_atom_with_the_most_spin_Å": 4.0, "neighbours": "3 N at 1.89 to 1.90 Å and 1 As at 2.42 Å", "spin_on_each_atom": {"HSE06": 0.038, "DD-PBE0": 0.037, "r²SCAN": 0.03, "PBEsol": 0.034, "PBEsol on the mesh": 0.038}, "spin_in_its_sphere_in_HSE06": {"s": -0.004, "p": 0.02, "d": 0.013}, "isotropic_a_MHz": {"HSE06": -16.5, "DD-PBE0": -14.9, "r²SCAN": -12.7, "PBEsol": -5.49, "PBEsol on the mesh": -6.23}, "axial_b_MHz": {"HSE06": 3.74, "DD-PBE0": 3.63, "r²SCAN": 3.03, "PBEsol": 2.98, "PBEsol on the mesh": 3.3}, "principal_values_in_HSE06_MHz": [-20.4, -20.2, -9.07], "axis_of_b_in_HSE06": "0.85 0.42 0.33", "quadrupole_coupling_eQVzz/h_MHz": {"HSE06": 51.1, "DD-PBE0": 49.1, "r²SCAN": 43.6, "PBEsol": 41.2, "PBEsol on the mesh": 42.8}, "η_in_HSE06": 0.16}, {"nucleus": "⁶⁹Ga", "count": 4, "place_Å": "-1.61 -2.78 -0.52", "from_the_nearest_atom_with_the_most_spin_Å": 3.27, "neighbours": "4 N at 1.93 to 1.96 Å", "spin_on_each_atom": {"HSE06": 0.01, "DD-PBE0": 0.011, "r²SCAN": 0.011, "PBEsol": 0.015, "PBEsol on the mesh": 0.015}, "spin_in_its_sphere_in_HSE06": {"s": 0.002, "p": 0.005, "d": 0.004}, "isotropic_a_MHz": {"HSE06": 8.19, "DD-PBE0": 8.92, "r²SCAN": 9.84, "PBEsol": 12.9, "PBEsol on the mesh": 13.0}, "axial_b_MHz": {"HSE06": 1.27, "DD-PBE0": 1.32, "r²SCAN": 1.34, "PBEsol": 1.47, "PBEsol on the mesh": 1.45}, "principal_values_in_HSE06_MHz": [10.7, 7.22, 6.62], "axis_of_b_in_HSE06": "0.78 0.53 -0.33", "quadrupole_coupling_eQVzz/h_MHz": {"HSE06": -8.23, "DD-PBE0": -8.14, "r²SCAN": -7.65, "PBEsol": -7.36, "PBEsol on the mesh": -7.62}, "η_in_HSE06": 0.52}, {"nucleus": "⁶⁹Ga", "count": 2, "place_Å": "-1.60 2.80 -0.52", "from_the_nearest_atom_with_the_most_spin_Å": 3.29, "neighbours": "4 N at 1.93 to 1.96 Å", "spin_on_each_atom": {"HSE06": 0.009, "DD-PBE0": 0.01, "r²SCAN": 0.011, "PBEsol": 0.013, "PBEsol on the mesh": 0.014}, "spin_in_its_sphere_in_HSE06": {"s": 0.002, "p": 0.005, "d": 0.004}, "isotropic_a_MHz": {"HSE06": 6.08, "DD-PBE0": 6.55, "r²SCAN": 7.06, "PBEsol": 9.99, "PBEsol on the mesh": 11.5}, "axial_b_MHz": {"HSE06": 1.18, "DD-PBE0": 1.22, "r²SCAN": 1.23, "PBEsol": 1.33, "PBEsol on the mesh": 1.34}, "principal_values_in_HSE06_MHz": [8.43, 5.16, 4.63], "axis_of_b_in_HSE06": "-0.08 0.94 0.32", "quadrupole_coupling_eQVzz/h_MHz": {"HSE06": -8.56, "DD-PBE0": -8.44, "r²SCAN": -7.91, "PBEsol": -7.57, "PBEsol on the mesh": -7.85}, "η_in_HSE06": 0.34}, {"nucleus": "⁶⁹Ga", "count": 1, "place_Å": "0.01 -1.91 -3.18", "from_the_nearest_atom_with_the_most_spin_Å": 2.78, "neighbours": "4 N at 1.91 to 1.98 Å", "spin_on_each_atom": {"HSE06": 0.001, "DD-PBE0": 0.003, "r²SCAN": 0.003, "PBEsol": 0.007, "PBEsol on the mesh": 0.007}, "spin_in_its_sphere_in_HSE06": {"s": 0.001, "p": -0.002, "d": 0.003}, "isotropic_a_MHz": {"HSE06": 4.23, "DD-PBE0": 4.37, "r²SCAN": 3.53, "PBEsol": 5.15, "PBEsol on the mesh": 4.0}, "axial_b_MHz": {"HSE06": 0.59, "DD-PBE0": 0.65, "r²SCAN": 0.64, "PBEsol": 0.83, "PBEsol on the mesh": 0.92}, "principal_values_in_HSE06_MHz": [5.42, 3.86, 3.41], "axis_of_b_in_HSE06": "0.00 0.54 0.84", "quadrupole_coupling_eQVzz/h_MHz": {"HSE06": -18.6, "DD-PBE0": -18.4, "r²SCAN": -17.7, "PBEsol": -17.2, "PBEsol on the mesh": -17.4}, "η_in_HSE06": 0.93}, {"nucleus": "⁶⁹Ga", "count": 1, "place_Å": "0.00 0.00 4.65", "from_the_nearest_atom_with_the_most_spin_Å": 5.81, "neighbours": "4 N at 1.95 to 1.96 Å", "spin_on_each_atom": {"HSE06": -0.001, "DD-PBE0": -0.001, "r²SCAN": 0.0, "PBEsol": 0.0, "PBEsol on the mesh": 0.001}, "spin_in_its_sphere_in_HSE06": {"s": -0.001, "p": 0.001, "d": 0.001}, "isotropic_a_MHz": {"HSE06": -4.76, "DD-PBE0": -4.68, "r²SCAN": -4.72, "PBEsol": -3.77, "PBEsol on the mesh": -3.24}, "axial_b_MHz": {"HSE06": 0.19, "DD-PBE0": 0.21, "r²SCAN": 0.2, "PBEsol": 0.21, "PBEsol on the mesh": 0.24}, "principal_values_in_HSE06_MHz": [-5.05, -4.85, -4.37], "axis_of_b_in_HSE06": "1.00 0.00 0.00", "quadrupole_coupling_eQVzz/h_MHz": {"HSE06": 3.96, "DD-PBE0": 3.95, "r²SCAN": 3.59, "PBEsol": 3.48, "PBEsol on the mesh": 3.67}, "η_in_HSE06": 0.87}, {"nucleus": "¹⁴N", "count": 2, "place_Å": "-1.65 0.96 -1.19", "from_the_nearest_atom_with_the_most_spin_Å": 1.91, "neighbours": "1 Fe at 1.91 Å and 3 Ga at 1.95 to 1.99 Å", "spin_on_each_atom": {"HSE06": 0.162, "DD-PBE0": 0.177, "r²SCAN": 0.188, "PBEsol": 0.207, "PBEsol on the mesh": 0.214}, "spin_in_its_sphere_in_HSE06": {"s": 0.007, "p": 0.099}, "isotropic_a_MHz": {"HSE06": 3.38, "DD-PBE0": 3.29, "r²SCAN": 4.71, "PBEsol": 2.8, "PBEsol on the mesh": 2.88}, "core's_part_of_a_in_HSE06_MHz": -1.55, "axial_b_MHz": {"HSE06": 0.55, "DD-PBE0": 0.58, "r²SCAN": 0.61, "PBEsol": 0.59, "PBEsol on the mesh": 0.6}, "principal_values_in_HSE06_MHz": [4.48, 3.05, 2.61], "axis_of_b_in_HSE06": "0.80 -0.56 0.22", "quadrupole_coupling_eQVzz/h_MHz": {"HSE06": 0.64, "DD-PBE0": 0.63, "r²SCAN": 0.56, "PBEsol": 0.59, "PBEsol on the mesh": 0.63}, "η_in_HSE06": 0.35}], "agreement_between_methods": {"about": "Each is against HSE06. The overlap is 1 − Σ|s − s′|/Σ(|s| + |s′|) over all atoms, and is 1 where their spins are the same. The counts and the mean are over the shells above that have a principal value of 5 MHz or more in HSE06, and the mean is of the changes' sizes, in the principal value whose axis lies nearest to that of HSE06's largest.", "DD-PBE0": {"overlap_of_the_atoms'_spins": 0.97, "shells_with_the_same_sign_of_a": "7 of 7", "same_strongest_shell": true, "mean_change_in_the_largest_principal_value_percent": 6}, "r²SCAN": {"overlap_of_the_atoms'_spins": 0.94, "shells_with_the_same_sign_of_a": "7 of 7", "same_strongest_shell": true, "mean_change_in_the_largest_principal_value_percent": 15}, "PBEsol": {"overlap_of_the_atoms'_spins": 0.88, "shells_with_the_same_sign_of_a": "6 of 7", "same_strongest_shell": true, "mean_change_in_the_largest_principal_value_percent": 36}}, "host_crystal": {"space_group": "P6_3mc", "primitive_cell_Å": ["3.1839 0.0000 0.0000", "-1.5920 2.7574 0.0000", "0.0000 0.0000 5.1846"], "supercell_matrix": [[3, -1, 1], [-2, -3, 2], [1, -2, -2]], "nearest_image_Å": 12.6}, "run_times": ["a rough start in PBEsol or PBEsol+U, an HSE06 relaxation, and the couplings in HSE06 and then in the three other methods, and in PBEsol on a mesh, in VASP (156 atoms): 15,454 s on 32 vCPUs (AMD EPYC).", "a rough start in PBEsol or PBEsol+U and an HSE06 relaxation of the other state, in VASP (156 atoms): 5,340 s on 32 vCPUs (Intel Xeon)."]}